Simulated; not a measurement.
{"formula": "HfZrTiNi2Pd2As4", "space_group": "Pm", "property": "band gap", "method": {"name": "HSE06, without phonons or spin–orbit coupling, but for the values that name the coupling", "program": "dft", "known_error": "In our tests HSE06 closed several narrow gaps, of up to 0.3 eV, and an optical one of 0.75 eV. A zero can also be false where the real crystal has a lower symmetry."}, "values": {"band_gap_eV": 0.0, "band_gap_with_spin_orbit_eV": 0.0}, "structure": {"cell": {"a": 6.398, "b": 3.816, "c": 7.461, "beta": 91.08}, "sites": [["Hf", "1a", 0, 0, 0], ["Zr", "1b", 0.4438, 0.5, 0.4982], ["Ti", "1b", 0.9388, 0.5, 0.636], ["Ni", "1a", 0.6125, 0, 0.7615], ["Ni", "1b", 0.3252, 0.5, 0.8673], ["Pd", "1a", 0.1235, 0, 0.3739], ["Pd", "1b", 0.8373, 0.5, 0.2467], ["As", "1a", 0.231, 0, 0.7016], ["As", "1a", 0.7307, 0, 0.4588], ["As", "1b", 0.2601, 0.5, 0.1731], ["As", "1b", 0.7028, 0.5, 0.925]], "relaxed_in": "r²SCAN", "starting_structure": "a calculated one from the Open Quantum Materials Database"}, "ground_state": {"method": "r²SCAN", "program": "dft", "energy_above_hull_meV_per_atom": 27, "band_gap_eV": 0.0, "band_gap_with_spin_orbit_eV": 0.0, "magnetic_order": "none"}, "notes_on_the_results": {"notes": ["The valence and conduction bands overlap, by at least 0.68 eV.", "When HSE06 is made self-consistent with spin–orbit coupling, any gap is still under 0.05 eV."]}, "run_times": {"this_property": ["HSE06 single point with band energies (11 atoms, 105 k-points, bands at 15 k-points): 2.3 min on 16 vCPUs (Intel Xeon).", "HSE06+SOC single point with band energies (11 atoms, 105 k-points, bands at 3 k-points): 12 min on 32 vCPUs (Intel Xeon).", "Together these used 6.9 vCPU-hours."]}}